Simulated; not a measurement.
{"reaction": "In(OiPr)3 + H2O → In(OH)(OiPr)2 + iPrOH", "what": "Exchange of OiPr in triisopropoxoindium with H2O, in the gas", "ligands": {"OiPr": "isopropoxo", "OH": "hydroxo"}, "about": "Each species is calculated as one uncharged molecule in vacuum, in its lowest form found, whatever its form in a real solid, liquid or vapour. Molecules are chosen to fill series, and some have never been made.", "series": ["Exchange of OiPr in M(OiPr)3 with H2O, in the gas", "Exchange of X in InX3 with H2O, in the gas", "Exchange of OiPr in In(OiPr)3 with a co-reactant, in the gas"], "method": {"program": "The DFT code, in Gaussian basis sets, with all electrons and scalar relativity (X2C).", "structures": "Shapes, conformers and spins were searched with the learned potential OrbMol-v2. The lowest few of each spin were then relaxed in PBE0-D3(BJ), which also gave the harmonic vibrations. That used x2c-TZVPPall on C and H, and the energies' basis on other atoms.", "energies": "Single points on those structures, each with a search for lower electronic states, in x2c-TZVPPall (quadruple zeta from K on) with added diffuse functions, and with no counterpoise correction. Open shells are unrestricted, and so is a singlet where that lowers it. Each species has the spin that is lowest in ωB97M-V, which is the main method. ωB97M(2) is a double hybrid.", "CCSD(T)": "On restricted Hartree–Fock orbitals, in x2c-TZVPPall, plus MP2's change on going to x2c-QZVPPall with added diffuse functions. Hf to Hg instead have cc-pwCVTZ-PP and cc-pwCVQZ-PP, with core potentials. The valence is correlated, with any shells just under it, and the rest is frozen. It isn't extrapolated to a complete basis.", "thermal_terms": "An ideal gas at 1 bar, of rigid rotors with PBE0-D3(BJ)'s unscaled harmonic vibrations. The entropy of modes under about 100 cm⁻¹ is damped by Grimme's formula. Only one conformer counts, so entropies and free energies of floppy molecules are rough. All the methods share these terms, and the spin–orbit shift.", "charges_and_bond_orders": "Intrinsic charges and spin populations come from the DFT code's own form of intrinsic atomic orbitals, and bond orders are Wiberg–Mayer indices in similar orbitals.", "spin_orbit_coupling": "Its shift is that of self-consistent two-component PBE0, in a triple-zeta basis with spin–orbit core potentials on heavy atoms. A light degenerate radical has its first-order lowering instead, and a free F, Cl or Br atom has its hydride's shift plus that lowering (an atom's from the DFT code's built-in PBE atom)."}, "check_against_measurements": "This reaction counts as unchecked, as the check had too few cases like it. On 30 measured exchange enthalpies (nearly all the mean, per ligand, of replacing all of a centre's halides, methyls or hydrides with HF or water), ωB97M-V is off by a mean of 5 kJ/mol (11%), and passes the marks that were set beforehand.", "check_of_the_search": "Of 139 random reactions that were searched again, with 2.5 times the effort and other random starts, 0 of 263 species and 2 of 32 saddles came out over 4 kJ/mol lower. The largest fall in a barrier was 41 kJ/mol (13%). The reaction enthalpies moved by a mean of 0.1 kJ/mol (0.04%). That leaves out 1 whose repeat hadn't ended.", "products_less_reactants": {"enthalpy_at_298_K_kJ_per_mol": {"ωB97M-V": 6.9, "PBE0-D3(BJ)": 6.6, "r²SCAN-D4": 7.6, "ωB97M(2)": 8.1, "CCSD(T)": 10.1}, "agreement": "The 5 values agree on its sign. They span 4 kJ/mol, or 52% of ωB97M-V's.", "its_parts_kJ_per_mol": {"ωB97M-V electronic energy": 5.5, "spin–orbit shift": 0.0, "PBE0-D3(BJ) zero-point energy": 5.2, "heating to 298 K": -3.8}, "PBE0-D3(BJ)_entropy_at_298_K_J_per_mol_K": 49, "ωB97M-V_Gibbs_energy_at_1_bar_kJ_per_mol": {"298 K": -8, "500 K": -20, "700 K": -33}, "D3(BJ)_dispersion's_part_of_PBE0's_value_kJ_per_mol": 9.3}, "barrier": {"path": "One step, in the reactant's spin, in which one molecule of the co-reactant binds to the centre, and passes a hydrogen to the leaving ligand's donor atom. No other mechanism was searched, and one may be faster. Any complex of the two reactants isn't calculated here. Where a Lewis acid meets a base such as NH3 or H2O, the barrier from their complex can be higher by 100 kJ/mol or more.", "search": "It's the lowest found in 48 tries with the learned potential OrbMol-v2, refined in PBE0-D3(BJ). Only the potential's own saddle, which lies close by, was followed downhill to both sides.", "check_against_measurements": "This kind of step is unchecked, as the check had no such case. A check on 9 measured activation energies (of β-hydride elimination from alkyls of B, Al and Ga, and of the decay of SiH4, Si2H6 and GeH4) missed its marks, as only 5 gave a saddle in PBE0. With ωB97M-V added for such saddles, 9 of the same cases give one, and ωB97M-V is off by a mean of 10 kJ/mol (6.3%), and most on Si2H6, whose saddle lies under its products. Its changes between like molecules are 83% off, and too few are clear for a verdict.", "notes": ["The saddle lies below the separate reactants, which first bind to each other.", "In enthalpy the saddle lies below the separate products, so parting those takes more than this barrier."], "from_the_separate_reactants_to_the_saddle_without_tunnelling": {"enthalpy_at_298_K_kJ_per_mol": {"ωB97M-V": -52.1, "PBE0-D3(BJ)": -54.0, "r²SCAN-D4": -60.0, "ωB97M(2)": -48.0, "CCSD(T)": -47.6}, "agreement": "The 5 values agree on its sign. They span 12 kJ/mol, or 24% of ωB97M-V's.", "its_parts_kJ_per_mol": {"ωB97M-V electronic energy": -46.9, "spin–orbit shift": 0.1, "PBE0-D3(BJ) zero-point energy": 0.3, "heating to 298 K": -5.6}, "PBE0-D3(BJ)_entropy_at_298_K_J_per_mol_K": -148, "ωB97M-V_Gibbs_energy_at_1_bar_kJ_per_mol": {"298 K": -8, "500 K": 22, "700 K": 52}, "D3(BJ)_dispersion's_part_of_PBE0's_value_kJ_per_mol": -11.3}, "saddle_in_PBE0-D3(BJ)": {"imaginary_wavenumber_cm⁻¹": 911, "breaking": [{"bond": "O–H", "length_Å": 1.205, "order": 0.43}, {"bond": "In–O", "length_Å": 2.143, "order": 0.45}], "forming": [{"bond": "O–H", "length_Å": 1.228, "order": 0.4}, {"bond": "In–O", "length_Å": 2.171, "order": 0.42}], "moving_hydrogen's_intrinsic_charge_e": 0.37, "centre's_intrinsic_charge_e": 1.29, "atoms_Å": "In 0.000 0.000 0.000; C 1.597 -2.554 -1.933; C 0.216 -2.112 -2.375; C 0.275 -1.035 -3.437; O -0.550 -1.633 -1.274; H 2.152 -2.971 -2.776; H 2.162 -1.705 -1.539; H 1.533 -3.318 -1.157; H -0.329 -2.976 -2.776; H 0.832 -0.170 -3.064; H 0.784 -1.399 -4.331; H -0.729 -0.713 -3.718; C 1.610 2.775 -1.169; C 2.265 1.879 -0.132; C 1.979 2.358 1.279; O 1.886 0.532 -0.308; H 0.524 2.797 -1.017; H 1.815 2.406 -2.175; H 1.973 3.803 -1.096; H 3.351 1.900 -0.292; H 0.897 2.380 1.462; H 2.445 1.693 2.007; H 2.357 3.369 1.443; C -2.914 1.304 -1.337; C -2.762 1.134 0.164; C -3.361 -0.179 0.636; O -1.419 1.276 0.562; H -3.964 1.297 -1.637; H -2.413 0.483 -1.862; H -2.469 2.247 -1.659; H -3.301 1.953 0.660; H -4.432 -0.224 0.429; H -3.215 -0.297 1.712; H -2.891 -1.021 0.116; O -0.136 -1.925 0.994; H -0.407 -2.132 -0.162; H -0.875 -2.072 1.586"}}, "rates": {"method": "Transition-state theory for this one path, with no tunnelling or recrossing, for a free precursor molecule in 100 Pa of the co-reactant. It's capped where the step or its reverse would outrun the collisions of hard spheres 5 Å across. Where the two bind by over about 90 kJ/mol, most of the precursor can be held as their complex, and reacts more slowly than this. It's the forward rate alone, in the high-pressure limit, so a small molecule at a reactor's pressure can be far slower, and a surface far faster. The rates aren't checked against measurements, and an error of 10 kJ/mol changes one 8-fold at 300 °C. The methods share their entropies, whose error can be tenfold too, and isn't in the spread.", "200 °C": "In every method it's at the cap that the reactants' meeting sets, 10^7.0 per s, so the energies don't limit it.", "300 °C": {"log10_of_the_rate_per_s": {"ωB97M-V": 6.9, "PBE0-D3(BJ)": 6.9, "r²SCAN-D4": 6.9, "ωB97M(2)": 6.7, "CCSD(T)": 6.7}, "spread_across_methods_in_powers_of_ten": 0.3, "at the cap that the reactants' meeting sets": ["ωB97M-V", "PBE0-D3(BJ)", "r²SCAN-D4"]}, "400 °C": {"log10_of_the_rate_per_s": {"ωB97M-V": 6.4, "PBE0-D3(BJ)": 6.6, "r²SCAN-D4": 6.9, "ωB97M(2)": 6.1, "CCSD(T)": 6.1}, "spread_across_methods_in_powers_of_ten": 0.8, "at the cap that the reactants' meeting sets": ["r²SCAN-D4"], "in_ωB97M-V": {"set_by": "the saddle", "ΔH_kJ_per_mol": -51, "log10_of_the_prefactor_of_exp(−ΔH/RT)_per_s": 2.5}}}, "species": [{"species": "In(OiPr)3", "name": "triisopropoxoindium", "formula": "C9H21InO3", "spin": "singlet", "starts_relaxed": {"by the learned potential": 52, "by DFT, until clearly higher": 2}, "in_PBE0-D3(BJ)": {"bonds_to_the_centre": [{"ligand": "OiPr", "count": 3, "distances_Å": {"In–O": 1.983}, "bond_order": 0.78, "relaxed_force_constant_N_per_m": 283, "ligand's_intrinsic_charge_e": -0.42}], "angles_degrees": {"O–In–O": [120]}, "centre's_charge_e": {"intrinsic": 1.27, "Bader": 1.8}, "dipole_moment_D": 0.01, "highest_filled_level_eV": -7.49, "orbital_gap_eV": 6.14, "zero_point_energy_kJ_per_mol": 769.6, "entropy_at_298_K_J_per_mol_K": 569, "strongest_harmonic_infrared_bands_[cm⁻¹,km/mol]": [[999, 261], [1162, 266], [1194, 184], [3106, 197], [3129, 127]], "atoms_Å": "In 0.000 0.000 0.000; C 1.329 -3.043 -0.688; C 0.303 -2.447 -1.635; C 0.963 -1.694 -2.774; O -0.620 -1.630 -0.944; H 1.983 -3.749 -1.203; H 1.962 -2.252 -0.270; H 0.832 -3.567 0.130; H -0.297 -3.264 -2.058; H 1.593 -0.887 -2.380; H 1.604 -2.350 -3.367; H 0.208 -1.262 -3.433; C 1.752 2.902 0.066; C 2.370 1.647 0.652; C 2.124 1.545 2.145; O 1.921 0.489 -0.023; H 0.671 2.913 0.248; H 1.929 2.948 -1.010; H 2.170 3.802 0.522; H 3.454 1.678 0.478; H 1.047 1.540 2.352; H 2.564 0.629 2.542; H 2.557 2.395 2.679; C -3.267 0.808 -0.405; C -2.671 0.797 0.991; C -2.893 -0.534 1.685; O -1.301 1.142 0.967; H -4.345 0.635 -0.378; H -2.821 0.013 -1.013; H -3.084 1.768 -0.889; H -3.156 1.585 1.583; H -3.958 -0.756 1.788; H -2.445 -0.524 2.679; H -2.443 -1.345 1.101"}}, {"species": "H2O", "name": "water", "formula": "H2O", "smiles": "O", "spin": "singlet"}, {"species": "In(OH)(OiPr)2", "name": "hydroxodiisopropoxoindium", "formula": "C6H15InO3", "spin": "singlet", "starts_relaxed": {"by the learned potential": 56, "by DFT, until clearly higher": 3}, "in_PBE0-D3(BJ)": {"bonds_to_the_centre": [{"ligand": "OH", "count": 1, "distances_Å": {"In–O": 1.981}, "bond_order": 0.8, "relaxed_force_constant_N_per_m": 297, "ligand's_intrinsic_charge_e": -0.47}, {"ligand": "OiPr", "count": 2, "distances_Å": {"In–O": 1.98}, "bond_order": 0.77, "relaxed_force_constant_N_per_m": 287, "ligand's_intrinsic_charge_e": -0.43}], "angles_degrees": {"O–In–O": [117, 121, 122]}, "centre's_charge_e": {"intrinsic": 1.32, "Bader": 1.81}, "dipole_moment_D": 0.65, "highest_filled_level_eV": -7.57, "orbital_gap_eV": 5.98, "zero_point_energy_kJ_per_mol": 547.5, "entropy_at_298_K_J_per_mol_K": 503, "strongest_harmonic_infrared_bands_[cm⁻¹,km/mol]": [[826, 101], [999, 158], [1161, 154], [1195, 120], [3107, 108]], "atoms_Å": "In 0.000 0.000 0.000; O 1.687 -0.818 -0.640; H 1.939 -1.586 -0.124; C 0.004 1.240 -3.158; C -0.086 2.195 -1.982; C 1.280 2.717 -1.579; O -0.754 1.602 -0.886; H -0.988 0.867 -3.421; H 0.433 1.728 -4.035; H 0.647 0.388 -2.908; H -0.714 3.047 -2.272; H 1.756 3.261 -2.397; H 1.192 3.390 -0.724; H 1.941 1.886 -1.308; C -1.877 1.103 2.587; C -2.092 -0.303 2.060; C -3.205 -0.351 1.030; O -0.892 -0.849 1.548; H -1.629 1.783 1.763; H -2.778 1.490 3.069; H -1.064 1.117 3.314; H -2.366 -0.954 2.901; H -2.971 0.311 0.187; H -3.333 -1.368 0.655; H -4.154 -0.018 1.454"}}, {"species": "iPrOH", "name": "isopropanol", "formula": "C3H8O", "smiles": "CC(C)O", "spin": "singlet"}], "run_times": ["search over shapes, conformers and spins, with the learned potential OrbMol-v2, 4 runs (3 to 34 atoms): 13 to 464 s each on 4 vCPUs (AMD EPYC).", "PBE0-D3(BJ) relaxations and vibrations, in the DFT code, 2 runs (25 to 34 atoms): 241 to 396 s each on 16 vCPUs (AMD EPYC).", "single points in four functionals, with PBE0's charges and bond orders, in the DFT code, 3 runs (25 to 37 atoms): 142 to 298 s each on 16 vCPUs (AMD EPYC).", "PBE0-D3(BJ) relaxations and vibrations, in the DFT code, 2 runs (3 to 12 atoms): 7 to 21 s each on 4 vCPUs (AMD EPYC).", "single points in four functionals, with PBE0's charges and bond orders, in the DFT code, 2 runs (3 to 12 atoms): 13 to 40 s each on 4 vCPUs (AMD EPYC).", "PBE0 single points without and with spin–orbit coupling, in the DFT code, 2 runs (34 to 37 atoms): 30 s each on 16 vCPUs (AMD EPYC).", "CCSD(T) in a triple-zeta basis, and MP2 in a quadruple-zeta one, in the DFT code, 3 runs (25 to 37 atoms): 33 to 82 s each on one H200.", "PBE0 single points without and with spin–orbit coupling, in the DFT code, 2 runs (3 to 12 atoms): 3 to 5 s each on 4 vCPUs (AMD EPYC).", "CCSD(T) in a triple-zeta basis, and MP2 in a quadruple-zeta one, in the DFT code (3 atoms): 3 s on 4 vCPUs (AMD EPYC).", "PBE0 single points without and with spin–orbit coupling, in the DFT code (25 atoms): 20 s on 8 vCPUs (AMD EPYC).", "CCSD(T) in a triple-zeta basis, and MP2 in a quadruple-zeta one, in the DFT code (12 atoms): 17 s on 8 vCPUs (AMD EPYC).", "search for the saddle point, with the learned potential OrbMol-v2 (37 atoms): 1,597 s on 4 vCPUs (AMD EPYC).", "PBE0-D3(BJ) saddle search and vibrations, in the DFT code (37 atoms): 341 s on 16 vCPUs (AMD EPYC)."]}